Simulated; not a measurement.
{"formula": "FrEu2Cr2F11", "space_group": "I4/mmm", "property": "magnetic ordering temperature, exchange couplings and magnons", "method": {"name": "r²SCAN+U (U = 1 eV on Cr and 5.4 eV on Eu) linear response, with a classical Monte Carlo", "program": "The DFT code and UppASD 6.0.2"}, "notes": ["These values belong to the calculated collinear order, which may well not be the real one, and another order would have others.", "The spins are turned slightly, with all the electrons free to relax, and the energy is mapped on E = −Σ J e·e over pairs of unit vectors, so a positive J favours parallel spins.", "The model leaves out anisotropy, which can hold a collinear order against a small gain.", "The Curie–Weiss temperature is much rougher than an ordering temperature, and can have the wrong sign where couplings compete.", "A coupling's neighbours are the number of such pairs that an atom of its first site has, on average.", "The values leave out spin–orbit coupling.", "The remaining notes are on the crystal's structure and ground state.", "Nearly all the compounds of Fr from which the hull is built are copies of like elements' compounds, so a missing competing phase is likelier than usual.", "r²SCAN can make the volume of a compound of divalent Eu 5% too small.", "Going by its formulas, the lowest mixture of competing phases holds more trivalent Eu than the crystal does. r²SCAN binds that ion too weakly, and so puts the crystal too low against that mixture, by up to about 30 meV per atom.", "r²SCAN+U can choose the wrong magnetic order, or give one to a crystal that really has none."], "caution": "Some of these results are doubtful; see the notes after them.", "structure": {"cell": {"a": 5.801, "c": 15.194}, "sites": [["Fr", "2a", 0, 0, 0], ["Eu", "4d", 0, 0.5, 0.25], ["Cr", "4e", 0, 0, 0.3708], ["F", "2b", 0, 0, 0.5], ["F", "4e", 0, 0, 0.2455], ["F", "16m", 0.2317, 0.2317, 0.3579]], "relaxed_in": "r²SCAN+U (U = 1 eV on Cr)", "starting_structure": "a guess, made by putting other elements into another crystal's structure, with its cell estimated from like compounds, by learned potentials and a fit to DFT's volumes"}, "values": {"curie_temperature_K": null, "mean_field_temperature_K": null, "curie_weiss_temperature_K": -8.9, "model_keeps_the_order": false, "magnon_bandwidth_meV": null, "mean_spins_with_what_they_induce_μB": {"Eu": 7.0, "Cr": 3.0}, "chief_couplings": [{"pair": "Eu–Cr", "distance_Å": 3.43, "neighbours": 4, "spins": "opposed", "J_meV": -0.42}, {"pair": "Cr–Cr", "distance_Å": 3.93, "neighbours": 1, "spins": "parallel", "J_meV": -8.2}, {"pair": "Eu–Eu", "distance_Å": 4.1, "neighbours": 4, "spins": "parallel", "J_meV": 0.03}]}, "ground_state": {"method": "r²SCAN+U", "program": "dft", "energy_above_hull_meV_per_atom": 63, "magnetic_order": "ferrimagnetic", "kind_of_order_is_decided_in_this_method": false}, "notes_on_the_results": {"notes": ["Europium's couplings are weak, so they can be sensitive to the PAW data, to the U, and to the orbitals on which that acts, which here are orthogonalised pseudo-atomic ones.", "In this calculation it is an insulator.", "All of one atom's couplings add up to: Eu +1.87, Cr −6.66 meV. In such a sum each counts as positive where it favours this order. The model fades them out between 7 and 14 Å, and each sum is of the faded ones, though the chief couplings are given whole. In the model, parallel spins lie 1.6 meV per spin above this order, with the structure held.", "Cooled in UppASD, the model ends in another collinear order, 4.1 meV per spin below this order. In that state the Cr–Cr pairs at 3.93 Å that are parallel in this order have a mean cosine of −1.00, and the Eu–Cr pairs at 6.45 Å that are opposed in this order have a mean cosine of +1.00.", "In a classical Monte Carlo (UppASD) the cooled state orders at 6.2 K, against 33 K in mean field. Since that state isn't the collinear order that was calculated, neither of its temperatures is given as a value. Couplings from small turns may not hold so far from the calculated order, so they suggest only that turning some spins would lower it. In a ferrimagnet the Curie–Weiss temperature describes only the susceptibility far above the transition, and says little about the transition itself.", "The response is on a k-mesh of 75 points, with a smearing of 0.05 eV.", "The remaining notes are on the crystal's structure and ground state.", "The lowest calculated mixture of competing phases rests on the fitted energy of Cr, with which that metal's compounds are usually off by 0.1 eV for each of its atoms, and seldom by over 0.3. Alloys and other metal-rich compounds of Cr are left out in r²SCAN+U, and one of them might lower the mixture.", "The magnetic order is undecided, since the lowest states are too close to rank with confidence.", "The ground state's Fermi level lies below a gap of about 0.4 eV, with 1 hole between them for every 16 atoms. r²SCAN puts europium's filled 4f states too high, which often closes a gap, and then makes its magnetic order unreliable. In that functional the crystal's electrons nearly fill whole bands, so the real one may well be a semiconductor."]}, "run_times": {"this_property": ["r²SCAN+U single point (16 atoms, 75 k-points, spin-polarised, light settings): 49 s on 4 vCPUs (Intel Xeon).", "r²SCAN+U single point with exchange couplings (16 atoms, 75 k-points, spin-polarised): 7.0 min on 4 vCPUs (Intel Xeon).", "UppASD, classical Heisenberg Monte Carlo temperature scan with the model's ground state (4 spins and 348 couplings per cell, supercells of some thousands of spins): 2.0 min on 2 vCPUs (AMD EPYC).", "Together these used 35 vCPU-minutes."]}}